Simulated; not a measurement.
{"material": "amorphous Zr₇₂Ta₂₈ oxide", "family": "amorphous high-κ oxides", "design": {"base": "Zr", "second": "Ta", "second_percent": 28, "third": null, "third_percent": 0, "fourth": null, "fourth_percent": 0, "nitrogen": 0}, "nominal_atomic_percent": {"O": 68.15, "Ta": 8.92, "Zr": 22.93}, "method": "One cell of this glass, which learned potentials quenched from the melt and DFT then relaxed. One cell's values scatter about the glass's. Springs kept the hot anions from pairing. So fast a quench leaves more disorder than a real glass has, and the composition may really crystallise or unmix. VASP then calculated the cells in r²SCAN+rVV10 at one k-point, without spin. A cell counts as relaxed if no force is over 0.15 eV/Å. A learned potential proposes how the ions follow a strain or a field, and directions in which it slides are pinned. That can leave one cell's modulus a fifth too high. The moduli are Voigt's averages, an upper bound. Neighbours are counted within 1.32 times the cation's usual distance to its three nearest anions, and their means are over the cations. The mean bond length averages each kind of bond's median. The formation energy is from the elements' crystals and molecules, whose runs had their own cutoff and k-meshes, with no correction. The electrons' responses are plain r²SCAN's. The spectrum is of independent electrons on a finer mesh, with the empty bands raised by HSE06's shift. Tauc's line is fitted where α is 30,000 to 200,000 per cm, and no gap is given where it ends well below the cells' lowest transitions. The index is at 633 nm, from ε∞ in a finite field, with that spectrum's dispersion.", "check_against_measurements": {"summary": "Against measurements on dense films and bulk glasses of oxides and oxynitrides, this method's mean error, and its root-mean-square error in a change, were: density 1% low and 5% (45 cases); Young's modulus 18% low and 21% (29 cases); index 1% high and 3% (34 cases); dielectric constant κ 3% low and 37% (76 cases); Tauc gap 13% low and 23% (31 cases, and 1 with no value). Over amorphous materials of all sorts, they were 1% high and 2% for 50 bond lengths, and 1% high and 13% for 53 coordination numbers. No formation energy or thermal conductivity was compared.", "properties": {"density": {"bar": "met", "least_change_taken_as_resolved": "12%"}, "Young's modulus": {"bar": "missed, with an error in a change of 21% (23% among films), against a bar of 11% and 64% for predicting no change", "least_change_taken_as_resolved": "26%"}, "refractive index": {"bar": "missed, with an error in a change of 4.1% among films, against a bar of 3.5% and 19% for predicting no change", "least_change_taken_as_resolved": "7%"}, "dielectric constant κ": {"bar": "missed, with an error in a change of 37% (45% among films), against a bar of 15% and 90% for predicting no change", "least_change_taken_as_resolved": "57%"}, "Tauc gap": {"bar": "missed, with an error in a change of 23%, against a bar of 9% and 39% for predicting no change", "least_change_taken_as_resolved": "26%"}, "mean bond length": {"bar": "missed, with an error in a change of 2.7% among films, against a bar of 2% and 22% for predicting no change", "least_change_taken_as_resolved": "4%"}, "mean coordination number": {"bar": "missed, with an error in a change of 13% (15% among films), against a bar of 10% and 69% for predicting no change", "least_change_taken_as_resolved": "17%"}}}, "known_limit": "In the comparison with measurements, five of nine films with much La or Zr had a calculated κ of 1.6 to 1.8 times the measured one, though two of LaLuO₃ had a third too little. So a rise in κ that comes from adding either may not be real.", "atoms_in_the_cell": {"O": 66, "Ta": 8, "Zr": 23}, "density_g_per_cm3": 5.968, "youngs_modulus_gpa": 104.966, "mean_coordination": 5.968, "mean_bond_length_angstrom": 2.071, "formation_energy_ev_per_atom": -3.463, "static_dielectric_constant": 20.967, "refractive_index": 2.139, "tauc_gap_ev": 4.973, "bulk_modulus_gpa": 99.114, "shear_modulus_gpa": 39.655, "electronic_dielectric_constant": 4.408, "hse06_gap_between_levels_at_gamma_ev": 4.801, "failures": [], "structure_from_the_learned_potential": {"cubic_cell_side_angstrom": 10.894, "positions_angstrom": {"O": [[4.37, 10.865, 4.022], [0.185, 9.109, 2.677], [9.305, 5.342, 7.232], [2.519, 5.584, 1.24], [5.236, 1.579, 6.163], [8.331, 9.844, 10.833], [5.198, 5.476, 2.114], [0.361, 1.419, 9.121], [1.917, 10.713, 5.5], [5.548, 7.344, 9.625], [3.132, 1.721, 9.585], [2.692, 9.587, 10.074], [1.157, 7.889, 4.838], [9.771, 1.924, 2.041], [0.435, 1.889, 4.198], [2.622, 2.337, 6.923], [1.85, 4.207, 9.483], [5.963, 9.957, 10.024], [6.702, 10.081, 6.338], [7.595, 0.297, 2.032], [7.461, 5.752, 3.725], [4.993, 2.959, 2.364], [8.808, 1.435, 10.489], [2.978, 4.69, 6.282], [8.477, 10.771, 8.176], [4.798, 0.64, 0.799], [4.943, 3.905, 7.811], [3.087, 6.288, 4.085], [8.083, 7.277, 6.018], [8.33, 4.299, 1.885], [5.541, 7.701, 4.211], [8.227, 7.888, 8.705], [2.535, 8.074, 2.262], [8.837, 1.526, 6.126], [10.861, 3.629, 0.553], [9.488, 10.614, 3.945], [3.586, 8.628, 5.872], [7.605, 3.05, 7.575], [8.599, 4.088, 9.808], [6.087, 1.44, 9.017], [4.907, 6.496, 6.774], [10.436, 6.042, 9.483], [8.042, 6.48, 0.098], [1.173, 7.61, 10.665], [6.88, 2.78, 0.36], [10.024, 8.982, 6.081], [10.748, 6.139, 1.598], [2.035, 0.366, 2.185], [0.253, 9.431, 8.693], [1.123, 4.209, 3.239], [5.653, 4.387, 5.036], [3.237, 2.74, 4.483], [10.005, 6.693, 3.933], [10.779, 10.342, 0.51], [2.688, 2.687, 1.392], [8.234, 8.229, 1.993], [9.507, 3.741, 4.93], [6.837, 5.441, 8.506], [0.871, 5.52, 5.387], [3.105, 6.872, 8.602], [4.858, 4.627, 10.166], [5.456, 8.339, 1.363], [0.249, 3.171, 7.108], [1.028, 7.323, 7.342], [7.29, 2.358, 3.866], [4.03, 10.609, 7.669]], "Ta": [[4.373, 3.293, 6.048], [3.735, 10.432, 5.779], [4.84, 5.996, 8.641], [1.64, 8.229, 9.014], [8.981, 3.089, 0.53], [8.595, 6.08, 9.199], [9.325, 3.458, 6.714], [1.783, 2.545, 8.617]], "Zr": [[9.205, 9.965, 1.904], [1.43, 3.489, 5.26], [0.366, 9.749, 4.632], [4.218, 0.015, 9.588], [3.973, 4.239, 1.049], [6.566, 3.985, 3.113], [8.218, 9.082, 7.038], [6.887, 0.614, 0.231], [6.404, 6.434, 5.338], [3.944, 1.23, 2.515], [4.408, 7.274, 2.659], [6.979, 1.043, 7.132], [0.88, 2.479, 2.258], [2.692, 6.727, 6.072], [0.889, 5.435, 10.841], [9.97, 10.831, 9.574], [8.834, 6.344, 2.307], [1.629, 9.518, 1.234], [9.116, 1.707, 4.076], [6.497, 3.467, 9.297], [6.86, 8.291, 0.027], [10.285, 6.856, 5.942], [1.185, 6.382, 3.252]]}}, "structure_relaxed_by_dft": {"cubic_cell_side_angstrom": 10.859, "positions_angstrom": {"O": [[4.394, 10.826, 4.001], [0.131, 9.024, 2.614], [9.36, 5.351, 7.242], [2.486, 5.567, 1.267], [5.212, 1.574, 6.143], [8.288, 9.852, 10.782], [5.185, 5.465, 2.157], [0.379, 1.35, 9.009], [1.929, 10.681, 5.504], [5.488, 7.349, 9.567], [3.12, 1.619, 9.544], [2.477, 9.46, 9.929], [1.175, 7.87, 4.759], [9.687, 1.955, 2.063], [0.444, 1.818, 4.178], [2.67, 2.26, 6.884], [1.83, 4.129, 9.485], [5.937, 9.927, 9.944], [6.77, 10.095, 6.252], [7.53, 0.361, 1.988], [7.446, 5.738, 3.785], [5.037, 2.916, 2.318], [8.773, 1.485, 10.422], [2.924, 4.652, 6.278], [8.406, 10.772, 8.177], [4.741, 0.578, 0.761], [4.928, 3.946, 7.807], [3.096, 6.213, 4.03], [8.083, 7.264, 6.046], [8.245, 4.296, 1.897], [5.574, 7.692, 4.234], [8.173, 7.897, 8.704], [2.576, 8.132, 2.341], [8.915, 1.534, 6.158], [0.006, 3.554, 0.547], [9.446, 10.578, 3.916], [3.596, 8.606, 5.773], [7.597, 3.104, 7.511], [8.734, 4.154, 9.77], [6.116, 1.497, 8.97], [4.803, 6.514, 6.794], [10.627, 6.386, 9.353], [8.087, 6.465, 0.055], [1.157, 7.59, 0.065], [6.873, 2.829, 0.317], [10.033, 8.976, 6.007], [10.635, 5.979, 1.592], [2.011, 0.361, 2.2], [10.827, 9.211, 8.72], [1.122, 4.129, 3.196], [5.609, 4.404, 5.06], [3.259, 2.748, 4.439], [9.961, 6.705, 3.881], [10.72, 10.443, 0.559], [2.711, 2.68, 1.394], [8.159, 8.212, 1.938], [9.554, 3.745, 4.924], [6.869, 5.496, 8.495], [0.878, 5.506, 5.278], [2.94, 6.706, 8.818], [4.872, 4.633, 10.165], [5.441, 8.286, 1.305], [0.325, 3.194, 7.096], [1.059, 7.287, 7.221], [7.266, 2.378, 4.017], [4.118, 10.523, 7.641]], "Ta": [[4.336, 3.277, 6.048], [3.756, 10.417, 5.758], [4.712, 5.989, 8.654], [1.307, 7.962, 9.06], [8.957, 3.097, 0.553], [8.642, 6.095, 9.103], [9.354, 3.442, 6.709], [1.803, 2.491, 8.566]], "Zr": [[9.125, 9.957, 1.896], [1.427, 3.47, 5.188], [0.409, 9.742, 4.55], [4.088, 10.701, 9.576], [3.991, 4.228, 1.077], [6.535, 3.972, 3.176], [8.257, 9.099, 7.008], [6.82, 0.646, 0.166], [6.383, 6.424, 5.398], [3.937, 1.199, 2.488], [4.426, 7.302, 2.681], [6.976, 1.074, 7.113], [0.888, 2.373, 2.214], [2.698, 6.714, 5.969], [0.903, 5.399, 10.843], [9.917, 10.812, 9.572], [8.755, 6.331, 2.295], [1.584, 9.417, 1.197], [9.096, 1.697, 4.088], [6.503, 3.519, 9.245], [6.865, 8.263, 10.825], [10.268, 6.853, 5.863], [1.173, 6.32, 3.202]]}}, "run_times": ["melt and quench on the learned potential PET-MAD-S 1.6 (with VASP's single points, to correct its pressure), 6 runs (97 to 104 atoms): 5,310 to 10,799 s each on 4 vCPUs (AMD EPYC).", "r²SCAN+rVV10 relaxation in VASP, 6 runs (97 to 104 atoms): 208 to 1,345 s each on 16 vCPUs (AMD EPYC, Intel Xeon).", "r²SCAN response to a field in VASP, 4 runs (97 to 104 atoms): 1,460 to 1,926 s each on 16 vCPUs (AMD EPYC).", "r²SCAN+rVV10 force constants in VASP, 4 runs (97 to 104 atoms): 426 to 750 s each on 16 vCPUs (AMD EPYC, Intel Xeon).", "r²SCAN+rVV10 elastic constants in VASP, 6 runs (97 to 104 atoms): 705 to 1,353 s each on 16 vCPUs (AMD EPYC).", "HSE06 levels in VASP, 4 runs (97 to 104 atoms): 166 to 321 s each on 16 vCPUs (AMD EPYC, Intel Xeon).", "r²SCAN optical spectrum in VASP, 4 runs (97 to 104 atoms): 562 to 1,155 s each on 16 vCPUs (AMD EPYC, Intel Xeon)."]}